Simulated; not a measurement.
{"formula": "Ag5(PO4)Te", "space_group": "P4/nmm", "property": "surface energy and band edges", "of": {"face": "(1 0 1)", "termination": "2 O, with O at 0.28 Å beneath it as cut"}, "method": {"name": "r²SCAN on a slab, with HSE06 for the band edges that are marked so", "program": "dft", "known_error": "In our tests on ten faces, ionisation energies were on average 0.4 eV off in HSE06 and 0.8 in r²SCAN, and up to 1.1 and 1.7 too low (MgO), and seven faces' affinities 0.3 and 0.4 eV off on average, and up to 0.9 and 1.2; the surface energy is untested."}, "notes": ["The cut breaks 8.4 Ag–O (2.37 to 2.49 Å) and 5.6 Ag–Te (3.09 Å) bonds per nm², besides 2.8 Ag–Ag (3.03 Å) contacts, for the two new faces together.", "The slab is bare and stoichiometric. A learned potential (PET-OMat) chose its cut and starting positions, from which r²SCAN relaxed it, with its middle held. A reconstruction may have been missed.", "The values leave out spin–orbit coupling.", "The remaining notes are on the crystal's structure and ground state.", "r²SCAN puts Cu's and Ag's filled d levels too high, so such a compound's gap is typically 0.8 to 1.5 eV too narrow, and can close."], "values": {"surface_energy_J_per_m2": 0.33, "ionisation_energy_eV": 5.39, "electron_affinity_eV": 4.67, "ionisation_energy_hse06_eV": 5.79, "electron_affinity_hse06_eV": 4.41, "gap_at_face_eV": 0.73, "tensile_surface_stress_averaged_over_directions_N_per_m": 0.3, "outer_atoms_move_out_from_slab_middle_A": {"O": -0.12}}, "structure": {"origin_choice": 2, "cell": {"a": 6.986, "c": 7.387}, "sites": [["Ag", "2c", 0.25, 0.25, 0.0347], ["Ag", "8j", 0.0283, 0.0283, 0.2982], ["P", "2a", 0.75, 0.25, 0], ["O", "8i", 0.25, 0.5673, 0.8807], ["Te", "2c", 0.25, 0.25, 0.5112]], "relaxed_in": "r²SCAN", "starting_structure": "a calculated one from the Materials Project", "slab": {"atoms": 88, "thickness_A": 20.3, "surface_cell": {"a": 6.99, "b": 10.17, "gamma": 90.0}}}, "ground_state": {"method": "r²SCAN", "program": "dft", "energy_above_hull_meV_per_atom": 0, "magnetic_order": "none"}, "run_times": {"this_property": ["The learned potential PET-OMat, first guess at the structure, which DFT may not use (22 atoms): 8 s on 4 vCPUs (AMD EPYC).", "The learned potential PET-OMat, screening and relaxations of candidate slabs, 3 runs (at most 128 atoms): from 1.7 min (1 face) to 9.7 min (13 faces) on 16 vCPUs (Intel Xeon), summing to 14 min.", "r²SCAN relaxation in a fixed cell, 6 runs (cell with vacuum): from 24 s (66 atoms, 16 k-points, 3 steps) to 2.1 min (88 atoms, 12 k-points, 6 steps) on 16 vCPUs (AMD EPYC), summing to 5.3 min.", "r²SCAN single point, 8 runs (cell with vacuum): from 13 s (44 atoms, 9 k-points) to 52 s (88 atoms, 15 k-points) on 16 vCPUs (AMD EPYC), summing to 4.0 min.", "r²SCAN single point, 4 runs: from 20 s (44 atoms, 9 k-points, cell with vacuum) to 32 s (22 atoms, 105 k-points) on 4 vCPUs (AMD EPYC), summing to 95 s.", "r²SCAN single point with band energies, 3 runs (cell with vacuum): from 48 s (66 atoms, 25 k-points, bands at 10 k-points) to 1.9 min (88 atoms, 15 k-points, bands at 14 k-points) on 16 vCPUs (AMD EPYC), summing to 3.8 min.", "r²SCAN single point with band energies (22 atoms, 54 k-points, bands at 1 k-point): 17 s on 4 vCPUs (AMD EPYC).", "HSE06 single point with band energies (22 atoms, 54 k-points, bands at 1 k-point): 75 s on 16 vCPUs (Intel Xeon).", "HSE06 single point, 3 runs (cell with vacuum): from 90 s (44 atoms, 9 k-points) to 4.9 min (66 atoms, 6 k-points) on 16 vCPUs (AMD EPYC), summing to 8.2 min.", "Together these used 9.9 vCPU-hours.", "These runs were for 3 cuts of its faces together."]}}